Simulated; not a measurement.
{"formula": "Y3MgAgAu2Al2", "space_group": "Amm2", "property": "optical response and colour of a metal", "method": {"name": "r²SCAN", "program": "dft", "known_error": "In our tests on 21 metals, its reflectance near 633 nm missed the measured one by 4 percentage points in the median, but by 19 to 28 in copper, TiN and AuAl₂, and in an earlier test by 38 in VN."}, "notes": ["The spectrum is that of independent particles, without local fields or spin–orbit coupling. The free electrons' damping isn't calculated, but taken as 0.1 eV. The transitions between bands are smeared by 0.1 eV, and their lifetimes, which would smooth peaks and dips, are left out.", "A reflectance is a flat surface's at normal incidence, and the colour is that of its mirror reflection in daylight. They and ε are means over polarisations. The film is free-standing and has that mean ε, and the sunlight is AM1.5G. The sphere is far smaller than the wavelength, and a value for a range is a mean over photon energy.", "r²SCAN puts the filled d bands of Au too high, so any transitions from them begin too low, in a true metal by some tenths of an eV.", "The lowest plasmon is taken as the first energy at which ε₁ rises through zero with an ε₂ under 2, or under 5 if that zero is sharp. The strongest peak of energy loss can lie far higher. Over 8 eV ε₁ often grazes zero, so the plasmon can be many eV wide, and another zero could have counted. Its energy hasn't been tested against measurement."], "values": {"unscreened_plasma_energy_of_free_electrons_eV": 3.79, "least_unscreened_plasma_energy_over_polarisations_eV": 2.45, "polarisation_of_plasmon_and_onset": "along a", "lowest_plasmon_eV": 12.95, "interband_onset_eV": null, "reflectance_percent": {"450 nm": 53, "550 nm": 58, "633 nm": 57, "650 nm": 57}, "permittivity_at_633_nm": {"ε1": -2.1, "ε2": 20}, "interband_ε2": {"0.5 eV": 54, "0.75 eV": 30, "1 eV": 28, "1.25 eV": 32, "1.5 eV": 26, "2 eV": 19, "3 eV": 12, "5 eV": 6.5}, "plasmonic_quality_−ε1/ε2_at_633_nm": 0.11, "colour_CIELAB": {"L*": 80, "a*": 0, "b*": 3, "C*": 3}, "sunlight_absorbed_by_an_opaque_piece_percent": 40, "daylight_through_a_10_nm_film_percent": 25, "width_of_hyperbolic_range_eV": 0.0, "absorption_of_a_small_sphere_in_water_um2_per_um3": {"400 to 700 nm": 18, "700 to 1350 nm": 5.2}, "mean_interband_ε2_from_800_to_2500_nm": 32}, "structure": {"cell": {"a": 4.015, "b": 12.808, "c": 7.545}, "sites": [["Y", "2a", 0, 0, 0], ["Y", "4d", 0, 0.2093, 0.3803], ["Mg", "2b", 0.5, 0, 0.3445], ["Ag", "2a", 0, 0, 0.5987], ["Au", "4e", 0.5, 0.1692, 0.0867], ["Al", "4e", 0.5, 0.1229, 0.7135]], "relaxed_in": "r²SCAN", "starting_structure": "a calculated one from the Open Quantum Materials Database"}, "ground_state": {"method": "r²SCAN", "program": "dft", "energy_above_hull_meV_per_atom": 13, "magnetic_order": "none"}, "notes_on_the_results": {"notes": ["The free electrons' plasma energy is 3.79 eV (5.5 along a, 2.4 along b and 2.7 along c). The plasmon is given for light polarised along a, where the crystal conducts best. That polarisation's ε₁ first rises through zero at 4.43 eV, but with an ε₂ of 5.9 that is too damped to count as a plasmon. The lowest zero that is sharp, or has little loss, is the plasmon at 12.95 eV.", "Up to 8 eV, the mean ε₂ of the transitions between bands has a local peak of 5.0 at 6.9 eV. For light polarised along a, the ε₂ of the transitions between bands is already over 1 at 0.3 eV, the lowest energy that is looked at, so no onset is given. A clear window, in which it stays under 1 just above the plasmon, is looked for only where the plasmon lies under 5 eV.", "At 633 nm, by axis, ε is −7.0 + 13i along a, 0.41 + 27i along b and 0.31 + 19i along c. Depending on the polarisation, it reflects 60% along a, 58% along b and 52% along c, a contrast of 8 points.", "The absorption of a small sphere of it in water has no strong, clear peak between 0.5 and 5 eV, but rises to 72 μm² per μm³ by 5 eV. The sphere's plasmon needs ε₁ near −3.5 and a small ε₂.", "From 0.63 eV to 1.41 eV, ε₁ is negative for one polarisation and positive for another, and that is the widest of several such stretches. But to count as hyperbolic it has to be larger in size than ε₂ in both, and no such range is 0.05 eV wide. Within that stretch it comes nearest at 1.00 eV, where ε is −18 + 19i along a, 3.7 + 35i along b and 17 + 34i along c."]}, "run_times": {"this_property": ["r²SCAN single point with independent-particle optics (9 atoms, 324 k-points, 126 bands, k·p interpolation between the k-points): 2.0 min on 4 vCPUs (AMD EPYC)."]}}